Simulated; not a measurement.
{"formula": "LaNiPd", "space_group": "P-6m2", "property": "electric field gradients and quadrupole couplings", "method": {"name": "r²SCAN", "program": "our DFT code", "known_error": "In our tests on 74 crystals, none a known magnet or with a U, 83 quadrupole couplings lay typically 10% from the measured ones, but small ones can be far off, and in four salts with nearly degenerate d orbitals Fe's Mössbauer splittings were mostly 1.6 to 3 times too large."}, "notes": ["The gradients are for atoms at rest. Vzz is the tensor's principal value of largest size. A coupling is the size of eQVzz/h, for the isotope's tabulated quadrupole moment Q (Stone, IAEA, INDC(NDS)-0833, 2021).", "The gradient at Pd is what is left of large parts that cancel. In our repeats of gradients over 0.3 × 10²¹ V/m² that passed our other checks, our DFT code's and VASP's sizes differed by over a quarter at 3 of 36 sites of Pd and 12 of 55 of Pt.", "The gradient at Ni is less sure than the known error says. In our repeats of gradients over 0.3 × 10²¹ V/m² that passed our other checks, our DFT code's and VASP's sizes differed by over a quarter at 17 of 48 sites of Ni and 12 of 44 of Ir, against 4% of all others.", "The gradients are those of the magnetic state, whose order, uneven filling of the orbitals or slight distortion can give a site a gradient or an asymmetry that the structure's symmetry forbids. Where it makes a site's atoms differ, the largest is given. An NQR line leaves out the hyperfine field of that order, which would split it."], "caution": "Some of these results are doubtful; see the notes after them.", "structure": {"cell": {"a": 4.266, "c": 4}, "sites": [["La", "1a", 0, 0, 0], ["Ni", "1d", "1/3", "2/3", 0.5], ["Pd", "1f", "2/3", "1/3", 0.5]], "relaxed_in": "r²SCAN", "starting_structure": "a calculated one from the Alexandria database"}, "values": {"sites": {"La": {"Vzz_1e21_V_per_m2": -5.5, "asymmetry": 0.0, "Vzz_axis": "along c", "isotope": "139La", "quadrupole_coupling_size_MHz": 27.4, "highest_NQR_line_MHz": 5.87}, "Ni": {"Vzz_1e21_V_per_m2": 0.69, "asymmetry": 0.0, "isotope": "61Ni", "quadrupole_coupling_size_MHz": 2.71, "highest_NQR_line_MHz": 1.35}, "Pd": {"Vzz_1e21_V_per_m2": 5.44, "asymmetry": 0.0, "isotope": "105Pd", "quadrupole_coupling_size_MHz": 86.9, "highest_NQR_line_MHz": 26.1}}}, "ground_state": {"method": "r²SCAN", "program": "our DFT code", "energy_above_hull_meV_per_atom": 99, "magnetic_order": "antiferromagnetic", "kind_of_order_is_decided_in_this_method": false}, "notes_on_the_results": {"notes": ["At Ni and Pd, a coarser mesh of k-points may change the gradient by up to a quarter, or by 0.04 × 10²¹ V/m² where it is small.", "The remaining notes are on the crystal's structure and ground state.", "The magnetic order is undecided, since the lowest states are too close to rank with confidence. DFT often gives a metal weak moments that the real one lacks, so this one's may not be real."]}, "run_times": {"this_property": ["Our DFT code, r²SCAN single point with electric field gradients, 2 runs (6 atoms, spin-polarised): 22 s (1,800 k-points) and 52 s (3,610 k-points) on 16 vCPUs."]}}